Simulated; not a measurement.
{"formula": "InSiO3", "space_group": "P-31m", "property": "phonon spectrum", "method": {"name": "harmonic phonons by finite displacements in r²SCAN", "program": "The DFT code for the forces and phonopy 4.13 for the interpolation, with our own scripts for the force constants and sums", "known_error": "In our tests of r²SCAN on insulators without moments, the highest optical frequency at Γ, without any longitudinal shift, was typically 1.3% from the measured one (91 crystals) and the entropy at 298 K 1.2% (62), with nine in ten within about 6 and 4%, but one soft polar mode was 30% too low."}, "notes": ["The force constants are from frozen waves at 8 distinct wavevectors, on a superlattice that is at least 16 Å across.", "The LO–TO splitting is from Born charges and ε∞ found by perturbation theory with r²SCAN.", "The optical frequencies at Γ are without the shift of the longitudinal modes.", "The sums over the modes are given whether or not the crystal survives to each temperature, and leave out anharmonicity and thermal expansion.", "An instability between the calculated wavevectors could be missed, as could a weak one to a uniform strain.", "The Debye temperature is that of a Debye spectrum with the same mean frequency, and can lie far from the usual one, which rests on the sound waves.", "The dispersion's lines are in the reciprocal axes of the conventional cell, and run from Γ up to the wave that doubles the primitive cell. A point with * is interpolated, which is least sure for the lowest branches, and can make a real mode imaginary. At ζ = 0 the longitudinal modes have their shift for that direction.", "The remaining notes are on the crystal's structure and ground state.", "The gap in r²SCAN is typically 20 to 30% too narrow, by our tests."], "values": {"has_imaginary_modes": false, "highest_frequency_cm-1": 921, "optical_frequencies_at_gamma_cm-1": [133, 133, 176, 220, 220, 243, 307, 307, 369, 424, 424, 460, 499, 519, 519, 607, 607, 607, 607, 646, 646, 684, 739, 781, 822, 822, 822], "highest_longitudinal_frequency_at_gamma_cm-1": 921, "frequencies_at_zone_boundary_cm-1": {"A": [36, 36, 123, 131, 131, 177, 221, 221, 246, 307, 307, 369, 426, 426, 459, 509, 519, 519, 605, 605, 609, 609, 648, 648, 684, 739, 821, 821, 822, 921], "L": [83, 115, 129, 137, 143, 144, 220, 222, 309, 319, 368, 394, 410, 426, 455, 474, 487, 529, 561, 586, 643, 658, 675, 678, 719, 720, 785, 826, 826, 842], "M": [99, 101, 130, 139, 141, 146, 218, 219, 308, 321, 366, 394, 410, 427, 454, 472, 501, 528, 562, 562, 645, 653, 681, 687, 714, 715, 821, 826, 827, 841]}, "dispersion_cm-1": {"(ζ, 0, 0)": {"ζ = 0": [0, 0, 0, 133, 133, 176, 220, 239, 243, 307, 307, 369, 424, 428, 460, 499, 519, 519, 607, 607, 607, 646, 646, 684, 739, 781, 822, 822, 822, 834], "ζ = 1/4*": [51, 80, 125, 130, 136, 167, 214, 220, 280, 314, 327, 362, 421, 449, 466, 470, 521, 550, 561, 571, 611, 661, 664, 696, 736, 741, 814, 821, 826, 844], "ζ = 1/2": [99, 101, 130, 139, 141, 146, 218, 219, 308, 321, 366, 394, 410, 427, 454, 472, 501, 528, 562, 562, 645, 653, 681, 687, 714, 715, 821, 826, 827, 841]}, "(ζ, ζ, 0)": {"ζ = 0": [0, 0, 0, 133, 133, 176, 220, 239, 243, 307, 307, 369, 424, 428, 460, 499, 519, 519, 607, 607, 607, 646, 646, 684, 739, 781, 822, 822, 822, 834], "ζ = 1/3*": [105, 105, 132, 132, 133, 205, 205, 220, 278, 293, 389, 389, 419, 419, 464, 500, 500, 502, 552, 606, 628, 628, 665, 665, 743, 743, 791, 829, 829, 846], "ζ = 1/2": [99, 101, 130, 139, 141, 146, 218, 219, 308, 321, 366, 394, 410, 427, 454, 472, 501, 528, 562, 562, 645, 653, 681, 687, 714, 715, 821, 826, 827, 841]}, "(0, 0, ζ)": {"ζ = 0": [0, 0, 0, 133, 133, 220, 220, 222, 243, 307, 307, 369, 424, 424, 460, 506, 519, 519, 607, 607, 607, 607, 646, 646, 684, 739, 822, 822, 822, 921], "ζ = 1/4*": [29, 29, 78, 131, 131, 203, 221, 221, 246, 307, 307, 369, 425, 425, 459, 508, 519, 519, 600, 600, 614, 614, 647, 647, 684, 739, 822, 822, 822, 921], "ζ = 1/2": [36, 36, 123, 131, 131, 177, 221, 221, 246, 307, 307, 369, 426, 426, 459, 509, 519, 519, 605, 605, 609, 609, 648, 648, 684, 739, 821, 821, 822, 921]}}, "density_of_states": {"bin_width_cm-1": 50, "percent_of_modes": [0, 5, 12, 3, 7, 3, 5, 5, 6, 8, 6, 7, 6, 8, 6, 3, 10, 1, 0]}, "mean_frequency_cm-1": 462, "mean_frequency_by_element_cm-1": {"In": 159, "Si": 515, "O": 546}, "debye_temperature_of_the_mean_frequency_K": 886, "widest_gap_cm-1": 6, "branch_groups": [{"branches": 12, "range_cm-1": [0, 395], "kinetic_energy_percent": {"In": 48, "O": 37, "Si": 14}}, {"branches": 18, "range_cm-1": [401, 921], "kinetic_energy_percent": {"O": 75, "Si": 24}}], "zero_point_energy_meV_per_atom": 85.9, "vibrational_free_energy_meV_per_atom": {"50 K": 86, "100 K": 85, "200 K": 78, "298 K": 66, "600 K": -5, "1000 K": -150}, "vibrational_entropy_J_per_K_mol_atoms": {"50 K": 0.9, "100 K": 3.5, "200 K": 9.4, "298 K": 15.1, "600 K": 28.8, "1000 K": 40.6}, "isochoric_heat_capacity_J_per_K_mol_atoms": {"50 K": 2.2, "100 K": 5.6, "200 K": 11.9, "298 K": 16.5, "600 K": 22.1, "1000 K": 23.8}, "isochoric_specific_heat_at_298_K_J_per_g_K": 0.431, "mean_on_site_force_constant_N_per_m": {"In": 232, "Si": 501, "O": 321}, "rms_displacement_along_one_axis_at_298_K_Å": {"In": 0.069, "Si": 0.062, "O": 0.073}, "rms_displacement_along_one_axis_at_0_K_Å": {"In": 0.034, "Si": 0.04, "O": 0.05}, "rms_displacement_by_axis_at_298_K_Å": {"In": {"c": 0.062, "perpendicular to c": 0.073}, "Si": {"c": 0.073, "perpendicular to c": 0.056}, "O": {"c": 0.082, "perpendicular to c": 0.067}}}, "structure": {"cell": {"a": 4.75, "c": 6.827}, "sites": [["In", "2e", 0, 0, 0.3007], ["Si", "2c", "1/3", "2/3", 0], ["O", "6k", 0.379, 0, 0.1437]], "relaxed_in": "r²SCAN", "starting_structure": "a calculated one from the Alexandria database"}, "ground_state": {"method": "r²SCAN", "program": "dft", "energy_above_hull_meV_per_atom": 74, "magnetic_order": "none"}, "notes_on_the_results": {"notes": ["The zone's boundary is listed only where a wave doubles the cell. The softest mode there has 59% of its kinetic energy on In, 26% on O and 15% on Si, and moves the atoms mostly perpendicular to c.", "The remaining notes are on the crystal's structure and ground state.", "The crystal's relaxation began in space group P-1 with 10 atoms in the primitive cell, and ended within 0.03 Å of the higher symmetry of space group P-31m."]}, "run_times": {"this_property": ["r²SCAN single point, 61 runs: from 6 s (10 atoms, 96 k-points) to 2.3 min (60 atoms, 16 k-points) on 4 vCPUs, summing to 40 min.", "r²SCAN DFPT permittivity and Born charges with their ground state (10 atoms, 75 k-points, further k-points of its own for the field's response): 48 s on 4 vCPUs (Intel Xeon Platinum 8375C).", "phonopy, phonon spectrum and thermal properties from given force constants (10 atoms): 3 s on 4 vCPUs (Intel Xeon).", "phonopy, phonon density of states from given force constants (10 atoms): 2 s on 4 vCPUs (AMD EPYC).", "phonopy, phonon dispersion from given force constants (10 atoms): 2 s on 4 vCPUs (Intel Xeon).", "Together these used 2.7 vCPU-hours."]}}